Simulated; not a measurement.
{"formula": "RbCuZrSe3", "space_group": "P2_1/m", "property": "relaxed structure and formation energy", "method": {"name": "r²SCAN+rVV10", "program": "dft"}, "notes": ["A learned potential took the relaxation's first steps, and DFT finished it. No distortion of lower symmetry was looked for, except any that an order of spins or orbitals brings, so the crystal may be unstable against one.", "The hull is built from a list of measured and predicted phases of these elements, in the same method. Most of those were relaxed by a learned potential and then loosely by DFT, which in a few left the potential's cell as it was.", "In our tests the cohesive energies of 22 transition metals missed by 0.4 eV per atom on average, and a compound carries its elements' errors in proportion.", "A label such as Se1 counts that element's sites, in the structure's order.", "The formation energy is relative to bcc Rb, fcc Cu, ω-Zr (lower in r²SCAN+rVV10 than its usual form) and trigonal Se.", "r²SCAN+rVV10 puts Cu's and Ag's filled d levels too high, so such a compound's gap is typically 0.6 to 1.1 eV too narrow, and can close."], "caution": "Some of these results are doubtful; see the notes after them.", "structure": {"cell": {"a": 8.949, "b": 3.907, "c": 9.623, "beta": 112.61}, "sites": [["Rb", "2e", 0.2273, 0.25, 0.2574], ["Cu", "2e", 0.0832, 0.25, 0.6008], ["Zr", "2e", 0.6896, 0.25, 0.1636], ["Se", "2e", 0.1154, 0.25, 0.8625], ["Se", "2e", 0.5297, 0.25, 0.8519], ["Se", "2e", 0.783, 0.25, 0.4565]], "relaxed_in": "r²SCAN+rVV10", "before_relaxation": {"source": "a calculated one from the Alexandria database", "space_group": "P2_1/m", "cell": {"a": 9.135, "b": 3.947, "c": 9.859, "beta": 113.49}, "sites": [["Rb", "2e", 0.2265, 0.25, 0.2556], ["Cu", "2e", 0.0857, 0.25, 0.6013], ["Zr", "2e", 0.6883, 0.25, 0.1663], ["Se", "2e", 0.1196, 0.25, 0.8599], ["Se", "2e", 0.5303, 0.25, 0.8551], ["Se", "2e", 0.7837, 0.25, 0.4565]]}}, "values": {"formation_energy_eV_per_atom": -1.318, "energy_above_hull_meV_per_atom": 12, "cohesive_energy_eV_per_atom": 4.49, "band_gap_eV": 0.43, "gap_is_direct": false, "least_direct_gap_eV": 0.51, "density_g_per_cm3": 5.1, "volume_Å3_per_atom": 25.88, "magnetic_order": "none", "dimensions_of_bonding": 3, "is_polar": false, "nearest_neighbours_Å": {"Cu–Se": 2.42, "Zr–Se": 2.61, "Rb–Se": 3.38}, "neighbours": {"Rb": "7 Se at 3.38 to 3.54 Å", "Cu": "4 Se (1 at 2.42, 2 at 2.46 and 1 at 2.51 Å), 2 Cu at 2.75 Å and 2 Zr at 3.09 Å [CuSe₄ tetrahedron, angles 104 to 113°]", "Zr": "6 Se at 2.61 to 2.78 Å and 2 Cu at 3.09 Å [ZrSe₆ octahedron, angles 83 to 99°]", "Se1": "1 Cu at 2.42 Å, 2 Zr at 2.69 Å and 3 Rb (2 at 3.44 and 1 at 3.54 Å)", "Se2": "3 Zr (2 at 2.73 and 1 at 2.78 Å) and 2 Rb at 3.38 Å", "Se3": "3 Cu (2 at 2.46 and 1 at 2.51 Å), 1 Zr at 2.61 Å and 2 Rb at 3.41 Å"}, "shortest_distances_of_other_pairs_Å": {"Rb–Rb": 3.91, "Zr–Zr": 3.91, "Rb–Cu": 3.98}, "lowest_mixture_of_other_formulas": [{"formula": "Rb2Cu2ZrSe4", "space_group": "C2/m", "share_of_atoms": 0.75, "formation_energy_eV_per_atom": -1.162, "structure_is_from": "Alexandria"}, {"formula": "ZrSe2", "space_group": "P-3m1", "share_of_atoms": 0.25, "formation_energy_eV_per_atom": -1.57, "structure_is_from": "the Materials Project"}], "energy_above_that_mixture_meV_per_atom": -54}, "measured": ["Measured on RbCuZrSe3 (Cmcm): band gap 0.95 eV (diffuse reflectance)."], "notes_on_the_results": {"notes": ["With a gap as narrow as this crystal's, r²SCAN+rVV10 can put the wrong valley lowest, as it does in Ge.", "Through its 4 Se, Cu shares edges with 2 Cu and 2 Zr, and corners with 2 Cu (Cu–Se–Cu 105°) and 1 Zr. Through its 6 Se, Zr shares edges with 2 Cu and 4 Zr, and a corner with 1 Cu. That count leaves out Rb.", "The crystal lies 12 meV per atom above another structure of this formula, one from Alexandria in space group Cmcm. That structure has a formation energy of −1.330 eV per atom and 24.9 Å³ per atom, and is listed with 12 atoms in its primitive cell. On its own mesh of k-points, that structure's gap is 0.5 eV in r²SCAN+rVV10 (a full calculation, which looks between those k-points, may find it up to 1 eV narrower, or closed).", "No moments survive from a start with parallel spins.", "The band gap is indirect, from Γ to the zone-boundary point k = (0, 0, 0.5). The least direct gap lies at Γ. Here k is in the reciprocal axes of the conventional cell."], "on_the_method": {"known_error": "On compounds with a large volume per atom in our tests, it missed measured formation enthalpies by 0.06 eV per atom and volumes by 1.7% on average. Its competing phases and elements may have used any of our builds. Put on one zero, their energies agreed within 0.13 meV per atom in nine of ten, but about one magnetic run in fifty ended in another state."}}, "run_times": {"relaxation_and_ground_state": ["The learned potential PET-MAD, first guess at the structure, which DFT may not use (12 atoms): 12 s on 4 vCPUs (AMD EPYC).", "r²SCAN+rVV10 single point (12 atoms, 32 k-points, spin-polarised): 13 s on 4 vCPUs (AMD EPYC).", "r²SCAN+rVV10 single point, 2 runs (12 atoms): 11 s (120 k-points) and 14 s (192 k-points) on 16 vCPUs (Intel Xeon).", "r²SCAN+rVV10 relaxation (12 atoms, 60 k-points, 6 steps): 24 s on 16 vCPUs (Intel Xeon).", "r²SCAN+rVV10 single point with band energies, 2 runs (12 atoms, 72 k-points): 13 s (bands at 38 k-points) and 15 s (bands at 149 k-points) on 16 vCPUs (Intel Xeon).", "r²SCAN+rVV10 single point with band energies (12 atoms, 72 k-points, bands at 11 k-points): 35 s on 4 vCPUs (Intel Xeon).", "Together these used 25 vCPU-minutes."]}}